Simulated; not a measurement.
{"formula": "ZrCu", "space_group": "P2_1/m", "property": "surface energy and work function", "of": {"face": "(0 1 0)", "termination": "ZrCu, with ZrCu at 2.06 Å beneath it as cut"}, "method": {"name": "r²SCAN on a slab", "program": "dft", "known_error": "In our r²SCAN tests, work functions were 0.2 eV too low on average and up to 0.7 (37 faces of 16 crystals), and five elements' mean surface energies within 21% of measurement; compounds' are untested."}, "notes": ["The surface stress is rough: in our test on one face of a metal, it went from 0.8 to 1.9 N/m with the mesh and the thickness.", "The cut breaks 23.7 Zr–Cu (2.72 to 2.79 Å), 11.8 Zr–Zr (3.24 to 3.48 Å) and 5.9 Cu–Cu (2.54 Å) bonds per nm², for the two new faces together.", "The slab is bare and stoichiometric. A learned potential (PET-OMat) chose its cut and starting positions, from which r²SCAN relaxed it. A reconstruction may have been missed, and no other thickness was tried."], "values": {"surface_energy_J_per_m2": 1.87, "work_function_eV": 3.88, "tensile_surface_stress_averaged_over_directions_N_per_m": 1.4, "outer_atoms_move_out_from_slab_middle_A": {"Zr": -0.19, "Cu": -0.01}}, "structure": {"cell": {"a": 3.282, "b": 4.125, "c": 5.289, "beta": 103.26}, "sites": [["Zr", "2e", 0.1378, 0.25, 0.298], ["Cu", "2e", 0.4366, 0.25, 0.8559]], "relaxed_in": "r²SCAN", "starting_structure": "a calculated one from the Materials Project", "slab": {"atoms": 16, "thickness_A": 16.5, "surface_cell": {"a": 3.28, "b": 5.29, "gamma": 76.7}}}, "ground_state": {"method": "r²SCAN", "program": "dft", "energy_above_hull_meV_per_atom": 30, "magnetic_order": "none"}, "notes_on_the_results": {"notes": ["The remaining notes are on the crystal's structure and ground state.", "Another structure of this formula, one from the Materials Project in space group Cm, lies 8 meV per atom below the crystal."]}, "run_times": {"this_property": ["The learned potential PET-OMat, first guess at the structure, which DFT may not use (4 atoms): 9 s on 4 vCPUs (AMD EPYC).", "The learned potential PET-OMat, screening and relaxations of candidate slabs, 3 runs (at most 112 atoms): from 37 s (1 face) to 2.9 min (13 faces) on 16 vCPUs (AMD EPYC), summing to 4.3 min.", "r²SCAN relaxation in a fixed cell, 3 runs (cell with vacuum): from 22 s (16 atoms, 77 k-points, 4 steps) to 52 s (20 atoms, 66 k-points, 6 steps) on 16 vCPUs (AMD EPYC), summing to 1.7 min.", "r²SCAN single point, 6 runs: from 11 s (4 atoms, 2,992 k-points) to 49 s (20 atoms, 153 k-points, cell with vacuum) on 16 vCPUs (AMD EPYC), summing to 2.4 min.", "Together these used 2.3 vCPU-hours.", "These runs were for 3 cuts of its faces together."]}}